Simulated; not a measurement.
{"formula": "USeBr", "space_group": "P-1", "property": "refractive index and optical absorption", "method": {"name": "r²SCAN+rVV10 by independent particles, moved to HSE06's gap, without excitons, local fields, phonons or spin–orbit coupling", "program": "dft", "known_error": "We have no test on magnets, and in our tests on 54 other crystals with direct gaps over 1.2 eV, it missed the refractive index measured below the gap by 3% on average."}, "notes": ["Spin–orbit coupling, which is left out, splits a partly filled f shell, and may change the gap and this spectrum markedly.", "The onsets share the error of HSE06's gap. We have no test on such magnets, and in our tests on four magnetic dioxides of actinides HSE06 missed the measured gap by 0.3 eV on average.", "Coordinates of k are in the reciprocal axes of the conventional cell.", "The remaining notes are on the crystal's structure and ground state.", "A partly filled 5f shell has several states in r²SCAN, and a calculation can end in one that is up to 0.1 eV per atom above the lowest, with another gap and another ranking of the magnetic orders. An order of the 5f electrons can distort a crystal far more here than it really does: in our tests it strained a cubic one by 3.5%.", "The ground state's moments on uranium are the spins alone, without the orbital moments that spin–orbit coupling brings. The real moments on uranium, and their order, may be quite different, or they may vanish.", "r²SCAN puts the filled 5f levels of uranium too high and the empty ones too low, so the real gap may be much wider than r²SCAN's.", "With spin–orbit coupling a gap in r²SCAN+rVV10 is usually too narrow, so it needn't be nearer the real one than the gap without.", "r²SCAN+rVV10 can choose the wrong magnetic order, or give one to a crystal that really has none."], "caution": "Some of these results are doubtful; see the notes after them.", "structure": {"cell": {"a": 5.684, "b": 7.512, "c": 8.968, "alpha": 90.06, "beta": 90.03, "gamma": 108.15}, "sites": [["U", "2i", 0.1705, 0.3075, 0.1247], ["U", "2i", 0.1729, 0.3099, 0.6264], ["Se", "2i", 0.2766, 0.573, 0.3748], ["Se", "2i", 0.2785, 0.5755, 0.8767], ["Br", "2i", 0.2616, 0.0621, 0.3759], ["Br", "2i", 0.2636, 0.0609, 0.8747]], "relaxed_in": "r²SCAN+rVV10", "starting_structure": "a calculated one from the Alexandria database"}, "values": {"refractive_index_at_long_wavelengths": 2.49, "electronic_permittivity": 6.18, "refractive_index_at_589_nm": 2.88, "refractive_index_at_589_nm_by_polarisation": {"at 54° from b": 2.68, "at 20° from c": 2.93, "at 36° from b": 3.02}, "birefringence_at_long_wavelengths": 0.184, "birefringence_at_589_nm": 0.346, "abbe_number": null, "onset_of_direct_absorption_at_1_per_μm_eV": 1.8, "onset_above_band_gap_eV": 0.08, "onset_of_direct_absorption_at_10_per_μm_eV": 1.93, "direct_absorption_at_589_nm_per_μm": 21, "efficiency_of_an_ideal_solar_cell_0.5_μm_thick_by_direct_absorption_percent": 25.8}, "ground_state": {"method": "r²SCAN+rVV10", "program": "dft", "energy_above_hull_meV_per_atom": 50, "magnetic_order": "ferromagnetic", "kind_of_order_is_decided_in_this_method": false}, "notes_on_the_results": {"notes": ["Every transition is moved up by 1.06 eV, which makes the least direct gap 1.78 eV, as in HSE06. The band gap in HSE06 is 1.73 eV, and without phonons nothing is absorbed between the two. The calculated cell is nearly 2 copies of a smaller one, whose bands it folds together, so the least direct gap here may be an indirect gap of that smaller cell.", "The transition across r²SCAN+rVV10's least direct gap, at a point near k = (0.12, 0.06, 0.33) in this cell's folded zone, is weak: its Kane energy 2|p|²/m is 0.01 eV, as a mean over polarisations. The first transition at that point whose mean Kane energy is 1 eV or more lies 2.54 eV higher.", "The polarisations' onsets lie close together: their spread, from where one reaches 1 per μm to where all do, is 0.05 eV.", "Up to 9 eV, the mean ε₂, smoothed by 0.1 eV, has a peak of 5.1 at 2.2 eV.", "Light of 589 nm lies above the direct gap, so the index there is the real part of a complex one, which we haven't tested and which can change fast with the wavelength. The mean index doesn't rise from 656 nm to 486, where it is 3.23 and 2.12, so it has no Abbe number.", "Sunlight (AM1.5G) offers 21.7 mA/cm² above the band gap of 1.73 eV, of which a film 500 nm thick on a mirror, with no reflection at its front, absorbs 19.7 by direct transitions. With only the radiative loss of a perfect absorber with that gap, a film's efficiency would be 25.8%. That is as uncertain as the absorption near the edge.", "The shift exceeds the gap that it corrects, so the strength of the absorption near the edge is uncertain. Where that absorption is strong, the index is uncertain too, even at long wavelengths. In a magnet one shift for all transitions is crude, and those within an ion's own shell, which colour many such crystals, are missing. With uranium, spin–orbit coupling could lower the edge by anything from almost nothing to about 1.2 eV, and no value from this spectrum is corrected for that. If p, d or f levels of uranium form a band edge, spin–orbit coupling mixes them, which can brighten a weak or forbidden transition, though not one that parity forbids. r²SCAN+rVV10 misplaces the f levels of uranium, so the transitions from or to them are unreliable.", "The remaining notes are on the crystal's structure and ground state.", "The crystal's structure is within 0.1 Å of space group P2_1/m.", "The crystal's relaxation began in space group Pmmn with 6 atoms in the primitive cell, and didn't keep that symmetry.", "The magnetic order is undecided, since an order that lay near or below parallel spins in rougher runs has no final run on this structure."]}, "run_times": {"this_property": ["HSE06 single point with band energies, 2 runs (12 atoms, 24 k-points, bands at 7 k-points, spin-polarised): 8.7 to 64 min each on 16 vCPUs.", "PBEsol+U single point, with its SCF unconverged (12 atoms, 8 k-points, spin-polarised): 10 min on 4 vCPUs (Intel Xeon).", "PBEsol+U single point, 2 runs (12 atoms, 8 k-points, spin-polarised): 37 s to 9.3 min each on 4 vCPUs (Intel Xeon).", "PBEsol+U search for the lowest filling of the orbitals (12 atoms, 8 k-points, spin-polarised, light settings): 8.3 min on 4 vCPUs (Intel Xeon).", "r²SCAN+rVV10 single point with independent-particle optics, with its SCF unconverged, 2 runs (12 atoms, 120 k-points, 112 empty bands, spin-polarised): 8.3 to 11 min each on 16 vCPUs (Intel Xeon).", "r²SCAN+rVV10 single point with independent-particle optics (12 atoms, 120 k-points, 112 empty bands, k·p interpolation between the k-points, spin-polarised): 40 min on 32 vCPUs (Intel Xeon).", "r²SCAN+rVV10 single point with independent-particle optics (12 atoms, 120 k-points, 1 k-point for the optics, 68 empty bands, spin-polarised): 71 min on 16 vCPUs (Intel Xeon).", "Together these used 67 vCPU-hours."]}}